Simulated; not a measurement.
{"formula": "AgHgF3", "space_group": "R3c", "property": "refractive index and optical absorption", "method": {"name": "r²SCAN by independent particles, moved to HSE06's gap, without excitons, local fields, phonons or spin–orbit coupling", "program": "dft", "known_error": "In our tests on 54 crystals with direct gaps over 1.2 eV, it missed the refractive index measured below the gap by 3% on average, while Abbe numbers were about a quarter too high, and absorption near the edge was often only half the measured."}, "notes": ["The onsets share the error of HSE06's gap. In our tests on 80 compounds of Cu or Ag, HSE06 missed the measured gap by 0.35 eV on average, and was usually too narrow.", "The remaining notes are on the crystal's structure and ground state.", "The ground state's two gaps alone don't show whether spin–orbit coupling has inverted the bands.", "r²SCAN puts Cu's and Ag's filled d levels too high, so such a compound's gap is typically 1 to 2 eV too narrow, and can close.", "With spin–orbit coupling a gap in r²SCAN is usually too narrow, unless the bands are inverted, so it needn't be nearer the real one than the gap without."], "caution": "Some of these results are doubtful; see the notes after them.", "values": {"refractive_index_at_long_wavelengths": 1.89, "electronic_permittivity": 3.56, "refractive_index_at_589_nm": 2.05, "refractive_index_at_589_nm_by_polarisation": {"across c": 2.08, "along c": 2.0}, "birefringence_at_long_wavelengths": 0.014, "birefringence_at_589_nm": 0.084, "abbe_number": null, "onset_of_direct_absorption_at_1_per_μm_eV": 2.02, "onset_above_band_gap_eV": 0.37, "onset_of_direct_absorption_at_10_per_μm_eV": 4.08, "direct_absorption_at_589_nm_per_μm": 2.6, "efficiency_of_an_ideal_solar_cell_0.5_μm_thick_by_direct_absorption_percent": 20.5}, "structure": {"cell": {"a": 6.272, "c": 12.811}, "sites": [["Ag", "6a", 0, 0, 0], ["Hg", "6a", 0, 0, 0.2695], ["F", "18b", 0.0557, 0.3738, 0.3126]], "relaxed_in": "r²SCAN", "starting_structure": "a calculated one, made by putting other elements into a structure from the Materials Project or the Crystallography Open Database and relaxing it with the learned potential PET-OMat"}, "ground_state": {"method": "r²SCAN", "program": "dft", "energy_above_hull_meV_per_atom": 36, "magnetic_order": "none"}, "notes_on_the_results": {"notes": ["Every transition is moved up by 1.32 eV, which makes the least direct gap 1.65 eV, as in HSE06. That is also its band gap.", "The transition across r²SCAN's least direct gap, at Γ, is forbidden or nearly so: its Kane energy 2|p|²/m is under 0.01 eV. The first transition at that point whose mean Kane energy is 1 eV or more lies 2.42 eV higher.", "Direct absorption that is under 1 per μm, but can still matter in a thick piece, begins at the least direct gap of 1.65 eV.", "Some polarisation reaches 1 per μm at 2.00 eV, and at 2.42 eV all of them do, a spread of 0.42 eV. By axis, it is first reached at 2.00 eV across c and 2.42 eV along c.", "Up to 9 eV, the mean ε₂, smoothed by 0.1 eV, has a peak of 2.0 at 5.7 eV.", "Light of 589 nm lies above the direct gap, so the index there is the real part of a complex one, which we haven't tested and which can change fast with the wavelength. The mean index doesn't rise from 656 nm to 486, where it is 2.00 and 1.98, so it has no Abbe number.", "Sunlight (AM1.5G) offers 23.9 mA/cm² above the band gap of 1.65 eV, of which a film 500 nm thick on a mirror, with no reflection at its front, absorbs 16.6. With only the radiative loss of a perfect absorber with that gap, a film's efficiency would be 20.5%. That is as uncertain as the absorption near the edge.", "The shift exceeds the gap that it corrects, so the strength of the absorption near the edge is uncertain. If p, d or f levels of Hg form a band edge, spin–orbit coupling mixes them, which can brighten a weak or forbidden transition, though not one that parity forbids, and can shrink the spread between polarisations.", "Spin–orbit coupling, which is left out, narrows the least direct gap by 0.17 eV, and may move the onsets by as much. The absorption at 589 nm could then be much stronger.", "The remaining notes are on the crystal's structure and ground state.", "The crystal's relaxation moved far from the starting structure."]}, "run_times": {"this_property": ["HSE06 single point with band energies (10 atoms, 5×5×5 k-mesh, bands at 3 k-points): 39 s on 16 vCPUs (AMD EPYC).", "r²SCAN single point with independent-particle optics (10 atoms, 7×7×7 k-mesh, 92 bands, k·p interpolation between the k-points): 73 s on 4 vCPUs (Intel Xeon).", "r²SCAN single point with independent-particle optics (10 atoms, 7×7×7 k-mesh, 1 k-point for the optics, 13 empty bands): 38 s on 4 vCPUs (Intel Xeon).", "Together these used 18 vCPU-minutes."]}}